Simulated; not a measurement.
{"property": "capture of carriers at a defect's level", "host": "Hf₀.₅Zr₀.₅O₂ in hafnia's polar orthorhombic form, with Hf and Zr in alternate (001) planes", "formula": "HfZrO4", "space_group": "Pc", "defect": "La on a site of Hf next to Sc on a site of Hf", "symbol": "La_Hf–Sc_Hf", "level": "(-1/-2)", "series": ["Capture at the levels of La_Hf–Sc_Hf in Hf₀.₅Zr₀.₅O₂ in hafnia's polar orthorhombic form, with Hf and Zr in alternate (001) planes", "Capture at the (-1/-2) level of La_Hf in Hf₀.₅Zr₀.₅O₂ in hafnia's polar orthorhombic form, with Hf and Zr in alternate (001) planes, alone and with a neighbouring defect", "Capture at the (-1/-2) level of Sc_Hf in Hf₀.₅Zr₀.₅O₂ in hafnia's polar orthorhombic form, with Hf and Zr in alternate (001) planes, alone and with a neighbouring defect"], "method": "Every value is calculated by DFT, and not measured, in our plane-wave PAW DFT code. Each is under its method's name: the screened hybrid HSE06; DD-r²SCAN, which is r²SCAN with a share of 1/ε∞ = 0.205 of unscreened exact exchange; the middle-range hybrid HISS; or plain r²SCAN, whose gap is too narrow. The cell has 144 sites, on r²SCAN's lattice, with one mean-value k-point and smooth cutoffs centred on 510 eV (HSE06 and HISS) and 540 eV (DD-r²SCAN and r²SCAN). Each charge's start came from a search of many sites, shapes and spins in r²SCAN and HSE06, on an earlier build. HSE06 relaxed those starts. To find two states that a downhill path joins, one charge's structure is then given the other charge and relaxed. Each method relaxed both states at those spins, and followed each along the line through the minima, with closed shells kept unpolarised. Lower electronic states were searched for at both minima's structures, and not at the other points. The points take a looser SCF tolerance than the default, which moved a test's energy by under 0.2 meV. Where the carrier leaves its orbital on the defect, the difference of the two curves is extended as a straight line. Levels have Kumagai and Oba's correction (Phys. Rev. B 89, 195205), and count from that method's own band edges. The ions beyond the cell are added, as a second vibration that a point charge displaces, to the relaxation energies, Huang–Rhys factors, light, barriers and cross-sections. Cross-sections follow Alkauskas, Yan and Van de Walle (Phys. Rev. B 90, 075202), on each method's anharmonic curves. All take HSE06's electron–phonon coupling with the bands within 26 meV of the edge, uncorrected for the cell's charge, and a point charge's Sommerfeld factor at HSE06's harmonic mean mass. That analysis is by our own code. There is no spin–orbit coupling, dispersion term, vibrational entropy or narrowing of the gap by vibrations.", "lab_check": {"result": "This kind missed most of the marks that were set before it was compared with measurements. Only its levels passed. The figures are HSE06's, mostly for Si, Ge and GaN, and no gate oxide or silicon nitride was checked.", "levels": "Passed in HSE06 and DD-r²SCAN, and missed in the other two. 55 of 57 were found, and missed by 0.13 eV on average (10% of the gap), and by up to 0.67. DD-r²SCAN's missed by 0.13, HISS's by 0.18 and r²SCAN's by 0.28. Differences within a host missed by 0.14 eV, which is 90% of their mean size, though those over 0.2 eV had the right sign in 93% of pairs. The only three in oxides (Ga₂O₃ and ZnO) were all about 0.4 eV too shallow (34 to 71% of their depth). HSE06's gaps of GaN and AlN are 8% too narrow, and the other hybrids' 5 to 16% too wide. Oxides' gaps may be further off.", "relaxation_energies": "Missed. 20 were too large by 0.17 eV on average (53% of the measured mean), as an offset and not a factor, and the other hybrids' were larger still. In GaN about 0.07 eV of that comes from how the measured ones are defined. Changes within a host were good to 28%, and those over 0.1 eV had the right sign in 96% of pairs. Ten phonon energies were 37% too low, largely as they leave out the ions beyond the cell.", "light": "Missed. All 16 energies were too low, by 0.45 eV on average (17%; DD-r²SCAN's missed by 12% and HISS's by 11%) and by up to 1.3 in ZnO, though changes over 0.2 eV within a host all had the right sign. Ten widths in GaN were within 11% on average, but their order was unreliable.", "cross_sections": "Missed badly. 30 of 44 got a value. The 16 that release under three times their relaxation energy were off by a median factor of 10, and by up to 10⁵. The other 14 were off by a median factor of about 6,000, and by up to 10¹⁰ or more, nearly all too low, as were all 7 at attractive centres.", "barriers": "Missed. The cross-sections' own had a value for only 11, which missed by 0.02 eV on average, or as much as their size. Of the 16 classical barriers on the curves, 8 were under 0.1 eV, and the rest were 0.12 to 2.3 eV. So a high barrier or a small cross-section here doesn't show that the real capture is slow."}, "known_error": "A random sample, of 69 levels of 25 defects, was repeated in HSE06 in a cell about twice as large, at one k-point. In gaps over 2 eV the levels moved by 0.3% of the gap on average, the relaxation energies by 1.5% of their mean and the barriers by 5% of theirs. In narrower gaps those were 1.3%, 7% and 27%, the last mostly in a few cases. Cross-sections typically moved under twofold, but at worst by over 10⁵ (in Ge). By the later, fuller set of those repeats, about one in nine distances between the minima, and one in seven Huang–Rhys factors, moved by 10% or more. Searching 26 crossings in all coordinates changed their barriers by about 20% of their mean, and lowered 5 by over 0.1 eV. In a small cell, VASP's HSE06 repeated 172 sums of the two relaxation energies to 0.3% of their mean in the wider gaps, and to 0.5% in the narrower. In one more it ended in another electronic state, and was 55% higher. A barrier that rests on an extended curve is rough. Searching 61 defects again, with three times the random moves, found a lower state at 7 of their 183 stable charges (4%).", "definitions": "Q is the mass-weighted distance along the straight line from the higher charge's minimum (x = 0) to the lower's (x = 1). A charge's relaxation energy is its energy at the other's structure above its own minimum. Its phonon energy is from the cell's curvature along Q about that minimum, and its Huang–Rhys factor counts the phonons in its relaxation. A barrier on the curves is the least classical energy at which the two states meet, with the carrier at its band's edge. Tunnelling or a crossing off the line can make a real activation energy far lower, and a repulsive centre's field adds to it. Marcus's is (released − λ)²/4λ, for the mean relaxation energy λ, where the two are within twofold. A capture is inverted if it releases more than the final charge's relaxation energy. Light's energies are vertical ones, between the level and that band's edge. They're given where they lie in the gap and both charges keep the carrier on the defect, and don't show that it glows. A width is at half height, for a Gaussian. It takes one vibration along the line for all those in the cell, and so is narrower than they would give wherever soft and stiff ones both take part. A cross-section is for direct capture by many phonons alone, into one final structure, and is the coefficient over √(3kT/m), with the density-of-states mass. It leaves out capture through excited or hydrogen-like states, other vibrations, Auger capture and light, so a real one can be far larger. The carrier is taken to be in its band, though many oxides trap holes by themselves. A host's atom between the sites, with an empty site beside it, has sometimes just swung aside by about 1 Å, with its bonds whole. A small v is a vacancy.", "notes_with_values_in_HSE06_unless_they_name_another_method": ["In this host HSE06 traps a hole with no defect, about 0.35 eV from its band's edge. So a defect binds one only by as much as its level is deeper than that.", "Some of these results are doubtful; see the notes after them."], "band_gap_eV": {"HSE06": 5.62, "DD-r²SCAN": 6.33, "HISS": 6.49, "r²SCAN": 4.47}, "level_above_valence_band_eV": {"HSE06": 1.09, "DD-r²SCAN": 1.45, "HISS": 1.54, "r²SCAN": 0.46}, "distance_between_the_minima_u½Å": {"HSE06": 2.67, "DD-r²SCAN": 2.68, "HISS": 2.71, "r²SCAN": 2.48}, "longest_move_of_an_atom_Å": {"HSE06": 0.3, "DD-r²SCAN": 0.31, "HISS": 0.32, "r²SCAN": 0.28}, "part_of_each_relaxation_energy_from_ions_beyond_the_cell_eV": 0.29, "states": [{"charge": -1, "net_spin_μB": 1, "structure_in_HSE06": "One La lies on a 7-fold site of Hf, with 8 O at 2.30 to 2.94 Å. One Sc lies on a 7-fold site of Hf, with 7 O at 2.05 to 2.31 Å. Those two atoms are 3.68 Å apart.", "relaxation_is_a_rough_one_from_an_extended_curve_in": "HSE06 and r²SCAN", "relaxation_energy_eV": {"HSE06": 1.21, "DD-r²SCAN": 1.22, "HISS": 1.41, "r²SCAN": 0.92}, "phonon_energy_meV": {"HSE06": 37, "DD-r²SCAN": 38, "HISS": 40, "r²SCAN": 32}, "Huang_Rhys_factor": {"HSE06": 29.0, "DD-r²SCAN": 28.0, "HISS": 32.0, "r²SCAN": 24.0}}, {"charge": -2, "net_spin_μB": 0, "structure_in_HSE06": "One La lies on a 7-fold site of Hf, with 8 O at 2.22 to 2.95 Å. One Sc lies on a 7-fold site of Hf, with 7 O at 2.04 to 2.27 Å. Those two atoms are 3.65 Å apart.", "relaxation_energy_eV": {"HSE06": 1.62, "DD-r²SCAN": 1.66, "HISS": 1.77, "r²SCAN": 1.32}, "phonon_energy_meV": {"HSE06": 38, "DD-r²SCAN": 38, "HISS": 40, "r²SCAN": 36}, "Huang_Rhys_factor": {"HSE06": 38.0, "DD-r²SCAN": 39.0, "HISS": 41.0, "r²SCAN": 32.0}}], "electron_capture": {"reaction": "La_Hf–Sc_Hf(-1) + e⁻ → La_Hf–Sc_Hf(-2)", "centre": "repulsive", "energy_released_eV": {"HSE06": 4.53, "DD-r²SCAN": 4.88, "HISS": 4.96, "r²SCAN": 4.01}, "Marcus's_barrier_eV": {"HSE06": 1.72, "DD-r²SCAN": 2.06, "HISS": 1.78, "r²SCAN": 1.85}, "emitted_light_eV": {"HSE06": 2.92, "DD-r²SCAN": 3.22, "HISS": 3.19, "r²SCAN": 2.68}, "its_width_at_0_K_eV": {"HSE06": 0.68, "DD-r²SCAN": 0.69, "HISS": 0.72, "r²SCAN": 0.63}, "absorbed_light_that_frees_the_carrier_eV": {"DD-r²SCAN": 6.1, "HISS": 6.37}, "direct_multiphonon_cross_section_at_300_K_cm²": {"HSE06": "under 1e-24", "DD-r²SCAN": "under 1e-24", "HISS": "under 1e-24", "r²SCAN": "under 1e-24"}, "in_HSE06": {"coupling_eV_per_u½Å": 0.04, "coupling_taken_at": "La_Hf–Sc_Hf(-1)", "Sommerfeld_factor_at_300_K": 0.015}}, "hole_capture": {"reaction": "La_Hf–Sc_Hf(-2) + h⁺ → La_Hf–Sc_Hf(-1)", "centre": "attractive", "energy_released_eV": {"HSE06": 1.09, "DD-r²SCAN": 1.45, "HISS": 1.54, "r²SCAN": 0.46}, "barrier_rests_on_an_extended_curve_in": "HSE06, DD-r²SCAN, HISS and r²SCAN", "barrier_on_the_curves_eV": {"HSE06": 0.0, "DD-r²SCAN": 0.01, "HISS": 0.0, "r²SCAN": 0.06}, "Marcus's_barrier_eV": {"HSE06": 0.02, "DD-r²SCAN": 0.0, "HISS": 0.0, "r²SCAN": 0.1}, "emitted_light_eV": {"DD-r²SCAN": 0.23, "HISS": 0.12}, "absorbed_light_that_frees_the_carrier_eV": {"HSE06": 2.7, "DD-r²SCAN": 3.11, "HISS": 3.31, "r²SCAN": 1.78}, "doubts_on_the_cross_section": "A value over 1.7e-14 cm² passes what s-wave scattering allows at 300 K, so it only shows that the capture is very fast.", "direct_multiphonon_cross_section_at_300_K_cm²": {"HSE06": 7e-13, "DD-r²SCAN": 7.2e-13, "HISS": 8e-13, "r²SCAN": 7.4e-14}, "its_range_among_the_hybrids_in_decades": 0.1, "in_HSE06": {"coupling_eV_per_u½Å": 0.045, "coupling_taken_at": "La_Hf–Sc_Hf(-1)", "Sommerfeld_factor_at_300_K": 18.0, "coefficient_at_300_K_cm³_per_s": 5.2e-06, "cross_section_cm²": {"150 K": 1.6e-12, "450 K": 4.1e-13}, "its_activation_energy_near_300_K_eV": -0.03}}, "agreement_between_methods": {"the_level_lies": {"in the gap's lower half": "HSE06, DD-r²SCAN, HISS and r²SCAN"}, "the_lower_barrier_on_the_curves_is": {"the hole's": "HSE06, DD-r²SCAN, HISS and r²SCAN"}, "the_electron's_capture_is": {"inverted": "HSE06, DD-r²SCAN, HISS and r²SCAN"}, "the_hole's_capture_is": {"not inverted": "HSE06 and r²SCAN", "inverted": "DD-r²SCAN and HISS"}, "range_of_λ_among_the_hybrids_as_percent_of_its_mean": 12}, "atoms_in_HSE06": {"orbital_that_takes_the_carrier": "By Löwdin's projections at x = 0.5 and one k-point, which can make like atoms differ, it has 42% on O3 (mostly p), 31% on O8 (mostly p) and 6% on La1 (mostly p), and 3% on the half of the atoms that is furthest from the defect.", "bonds_and_near_distances_that_change_most_Å_from_-1_to_-2": ["O3–O8 2.08 → 2.44", "Zr1–O8 2.168 → 2.046", "Zr2–O15 2.179 → 2.300", "Zr2–O3 2.085 → 1.979", "O3–La1 2.315 → 2.216", "O2–Sc1 2.053 → 2.135", "O4–Sc1 2.141 → 2.195"], "columns": "atom | place at x = 0, in Å from the defect's middle | move to x = 1, in Å | moments at x = 0 and 1, in μB | Bader charges likewise", "nearest_atoms": ["La1 | 1.32 1.28 -0.03 | 0.01 0.04 0.01 | 0.05 0.00 | 2.19 2.18", "Sc1 | -1.32 -1.28 0.03 | 0.12 -0.03 -0.10 | 0.00 0.00 | 2.18 2.18", "O1 | -2.05 0.46 -0.79 | -0.06 -0.02 -0.01 | 0.00 0.00 | -1.38 -1.38", "O2 | -2.62 -2.29 1.26 | 0.03 0.02 -0.03 | 0.00 0.00 | -1.38 -1.39", "O4 | -0.56 -0.17 1.70 | 0.01 0.00 -0.01 | 0.00 0.00 | -1.38 -1.38", "O5 | -2.80 -2.29 -1.33 | 0.01 -0.01 -0.02 | 0.00 0.00 | -1.39 -1.39", "O6 | 0.03 -2.67 1.24 | 0.02 0.02 -0.03 | 0.00 0.00 | -1.39 -1.39", "O7 | -0.05 2.56 1.30 | -0.01 0.02 0.02 | 0.00 0.00 | -1.37 -1.37", "O8 | -0.07 -2.66 -1.33 | -0.02 -0.15 -0.04 | 0.38 0.00 | -1.15 -1.38", "O9 | 3.30 0.32 -0.89 | 0.01 0.01 0.00 | 0.00 0.00 | -1.36 -1.36", "O11 | -0.25 2.53 -1.39 | -0.01 0.03 0.01 | 0.00 0.00 | -1.38 -1.38", "O12 | 2.59 2.87 -1.39 | 0.01 0.02 0.00 | 0.00 0.00 | -1.39 -1.39", "O13 | 2.73 2.81 1.27 | 0.03 0.04 0.03 | 0.01 0.00 | -1.37 -1.38", "Zr1 | -1.55 -3.63 -2.60 | 0.03 0.00 0.00 | 0.02 0.00 | 2.73 2.73", "Zr2 | 1.16 -1.33 -2.73 | -0.08 0.02 0.10 | 0.00 0.00 | 2.71 2.72", "O14 | 0.55 -5.27 -0.78 | 0.03 -0.09 0.04 | 0.02 0.00 | -1.38 -1.38", "O15 | 2.72 -2.28 -3.92 | 0.01 -0.02 0.01 | 0.00 0.00 | -1.39 -1.39"]}, "curves_in_HSE06": {"columns": "x | Q in u½Å | the cell's energy in eV above its own minimum, of La_Hf–Sc_Hf(-1) | of La_Hf–Sc_Hf(-2). Brackets mark a point that the curve leaves out, as one charge's electrons are changing their state there or before it, and a dash one that wasn't obtained.", "points": ["-1.02 | -2.71 | 1.413 | 5.735", "-0.69 | -1.83 | 0.618 | 3.975", "-0.36 | -0.96 | 0.161 | 2.530", "0.00 | 0.00 | 0.000 | 1.330", "0.25 | 0.67 | 0.070 | 0.734", "0.50 | 1.34 | 0.262 | 0.320", "0.75 | 2.01 | 0.542 | 0.078", "1.00 | 2.67 | (0.835) | 0.000", "1.33 | 3.56 | (1.049) | 0.134", "1.71 | 4.56 | – | 0.593", "2.09 | 5.59 | – | 1.395", "2.50 | 6.69 | – | 2.597"]}, "host_crystal": {"primitive_cell_Å": ["0.0000 5.0511 0.0000", "-0.0077 0.0000 5.0781", "5.2654 0.0000 -0.0080"], "supercell_matrix": [[-2, 1, -1], [1, -2, -1], [-1, -2, 1]], "nearest_image_Å": 12.5, "means_over_directions_in_r²SCAN": {"optical_permittivity": 4.88, "static_permittivity": 23.6, "mean_longitudinal_optical_phonon_meV": 83}, "masses_of_one_band_and_valley_in_HSE06": {"electron": {"density_of_states": 1.8, "harmonic_mean": 1.8}, "hole": {"density_of_states": 2.5, "harmonic_mean": 1.7}}}, "notes_on_the_results": {"notes_with_values_in_HSE06_unless_they_name_another_method": ["La_Hf–Sc_Hf(-1) is never the lowest charge (a negative U), by at least 0.23 eV: 0 and -2 are equal at 1.32 eV from the valence band's edge.", "In the search for starts this pair at -2 lay above its separated parts at every Fermi level, so there it isn't bound, and would last only while they can't move.", "In DD-r²SCAN the carrier changes its orbital on the defect between the minima. The curves keep to one orbital, so barriers beyond that change are less sure."]}, "run_times": ["HSE06 relaxation and search for lower electronic states in our DFT code, 3 runs (144 atoms): 28 to 38 s each on one H100.", "HSE06 in our DFT code: both charges' relaxations, the points of both curves, and the searches for lower electronic states (144 atoms): 259 s on one H100.", "HSE06 relaxation of the perfect supercell, and band edges in the primitive cell, in our DFT code (144 atoms): 24 s on one H200.", "HSE06 electron–phonon couplings with the band edges in our DFT code (144 atoms): 155 s on one H100.", "DD-r²SCAN in our DFT code: both charges' relaxations, the points of both curves, and the searches for lower electronic states (144 atoms): 312 s on one H100.", "DD-r²SCAN relaxation of the perfect supercell, and band edges in the primitive cell, in our DFT code (144 atoms): 24 s on one H200.", "HISS in our DFT code: both charges' relaxations, the points of both curves, and the searches for lower electronic states (144 atoms): 303 s on one H100.", "HISS relaxation of the perfect supercell, and band edges in the primitive cell, in our DFT code (144 atoms): 34 s on one H200.", "r²SCAN in our DFT code: both charges' relaxations, the points of both curves, and the searches for lower electronic states (144 atoms): 849 s on 32 vCPUs (Intel Xeon 6975P-C).", "r²SCAN relaxation of the perfect supercell, and band edges in the primitive cell, in our DFT code (144 atoms): 17 s on 32 vCPUs (AMD EPYC)."]}